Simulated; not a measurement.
{"material": "amorphous SiO₂/largely crystalline HfO₂ with an oxide layer of 50% Al and 50% Bi", "family": "dipole layers between amorphous silica and largely crystalline hafnia", "design": {"dopant": "Bi", "codopant": "Al", "share": 50}, "added_cations_1e14_per_cm2": {"Al": 3.63, "Bi": 3.63}, "method": "Learned potentials made this structure. NEP89 quenched the two films, and PET-MAD relaxed them, and then, with every mass set to 25 u, melted the middle of the stack at 5000 K, held it at 3200 K for 4.5 ps, cooled it to 1400 K in 9 ps and then to 100 K, and relaxed it. r²SCAN at 500 eV (PAW, Γ point, dipole correction) then relaxed it for up to 12 steps, towards 0.12 eV/Å. Atoms tagged 0 stayed where the potentials put them, and those tagged 2 moved as one body. The undoped stacks' and crystalline oxides' values were calculated beforehand in the DFT code, with the same PAW files. A threshold shift is the vacuum step of a blank, which is the same stack with a layer of HfO₂, less this stack's.", "check_against_measurements": "This method missed its check: for six elements, differences between mean shifts were 0.32 V off, where 0.25 was allowed and predicting no change gives 0.44. That supports a large change's direction, and not its size. The other quantities are unchecked. Measured with Al alone, in other stacks: +40 mV for each 10¹⁴/cm² (Suarez-Segovia et al., IEEE Electron Device Letters), and +0.12 V for 0.56 nm of its oxide (Zheng et al., IEEE Transactions on Electron Devices, 2022). No measured shift was compared for Bi.", "limits": "There is no silicon channel, gate metal or fixed charge, and the layer was put at the interface by hand. The potentials have no explicit long-range electrostatics. PET-MAD's energies favour large dipoles more than r²SCAN's do, so it probably exaggerates differences between layers. The slab's free faces can set its gap. The melt's height is fixed by an assumed volume for each oxide, which the added thickness mostly repeats.", "note": "This is one small glass. Its step scatters from glass to glass by 0.6 to 1.2 V, depending on the layer, so only the mean of many is a prediction. A state's shares are as the DFT code divides it among the atoms, and another division would give other shares.", "zero_of_the_shifts": "The blank only adds HfO₂ to HfO₂, which should shift nothing, yet its vacuum step lies 0.26 ± 0.05 V from that of the stack with no layer, for an unknown cause. So the zero of these shifts is unsure by about that much, and those from the blank were mostly more negative than the measured ones.", "threshold_shift_of_all_cells_V": {"mean": -0.333, "standard_error": 0.073, "cells": 126, "mean_from_the_stack_with_no_layer": -0.07}, "r2SCAN": {"vacuum_step_hafnia_less_silica_eV": 0.847, "slab_gap_eV": 2.427, "highest_filled_state_shares": {"Si": 0.0, "O": 0.96, "Hf": 0.04, "Bi": 0.0, "Al": 0.0}, "lowest_empty_state_shares": {"Si": 0.04, "O": 0.46, "Hf": 0.01, "Bi": 0.49, "Al": 0.0}, "threshold_shift_V": -2.087, "largest_force_left_eV_per_angstrom": 0.098, "dopants": {"Al": {"effective_coordination_number": 4.08, "oxygen_bond_angstrom": 1.791, "share_of_its_oxygens_on_Si": 0.29, "share_of_its_oxygens_on_Hf": 0.79}, "Bi": {"effective_coordination_number": 3.23, "oxygen_bond_angstrom": 2.16, "share_of_its_oxygens_on_Si": 0.58, "share_of_its_oxygens_on_Hf": 0.42}}, "Si_O_Si_bridges": 40, "oxygens_on_one_Si": 16, "O_O_bonds": 0}, "structure_from_the_learned_potentials": {"cell_angstrom": [10.5, 10.5, 29.0], "elements": "Si Si O O O O Si Si O Si Si Si O O Si O O O O O Si Si Si O Si Si O O Si Si O Si O O O O O Si Si O O O O O O O O O O O Si O Si O O O Si O O O Si O O O O O O O O Si Si O O O O O Hf Hf Hf O O O Hf O O O O O Hf O Hf O Hf O O O O Hf O O Hf O Hf Hf Hf O O Hf Hf O Hf O O O O O Hf O O O O O Hf Hf Hf O Hf O Hf O O O O O O Hf O O O O O Hf O Hf O O Bi O O O Al Bi Bi O O O Al Bi O O Al O Al O", "tags": "11101110100010000010101010011111000100001110011001001010010111100110010111211111121212222121212112221222111211222212111221212112221111222222112111111111111111111111", "positions_angstrom": [[1.028, 10.163, 14.522], [8.054, 1.157, 9.161], [1.805, 5.648, 9.515], [2.651, 1.291, 7.197], [1.009, 6.096, 14.699], [5.656, 1.595, 17.98], [3.233, 9.221, 12.872], [8.625, 1.405, 6.088], [4.837, 9.498, 12.81], [2.862, 2.906, 7.128], [1.826, 6.92, 8.48], [10.411, 3.842, 6.038], [7.625, 9.453, 12.415], [6.499, 3.457, 7.361], [7.624, 4.631, 7.405], [4.256, 3.054, 6.206], [7.015, 5.874, 6.581], [8.949, 10.359, 5.665], [6.51, 9.78, 17.03], [7.37, 8.236, 5.539], [0.448, 1.581, 10.233], [3.783, 0.12, 7.234], [2.052, 4.043, 9.648], [3.461, 9.398, 6.203], [6.707, 10.258, 15.553], [7.291, 8.768, 8.746], [8.755, 1.414, 7.731], [6.561, 8.9, 14.657], [9.445, 4.983, 12.372], [7.369, 4.025, 10.282], [8.304, 0.267, 15.312], [2.591, 6.505, 14.656], [2.096, 7.242, 5.334], [6.136, 8.044, 7.855], [7.091, 1.838, 5.601], [2.822, 7.922, 13.766], [9.135, 4.276, 6.95], [0.604, 6.722, 5.822], [6.324, 7.329, 6.392], [3.176, 3.6, 8.586], [1.486, 0.415, 9.801], [0.412, 1.203, 14.873], [7.279, 2.427, 9.814], [7.843, 4.937, 8.969], [9.776, 2.42, 5.456], [7.578, 7.961, 10.094], [1.596, 8.348, 9.229], [1.421, 3.504, 6.621], [3.222, 7.095, 7.657], [6.06, 4.524, 11.101], [3.409, 7.758, 6.179], [8.639, 8.682, 7.786], [6.244, 8.739, 13.097], [4.869, 7.239, 5.67], [2.874, 9.203, 11.264], [10.0, 7.893, 5.556], [8.78, 8.806, 6.138], [2.369, 10.405, 13.586], [7.026, 10.352, 8.993], [6.292, 4.696, 14.292], [1.522, 3.333, 12.272], [6.07, 7.203, 12.66], [8.597, 4.041, 11.37], [5.224, 0.85, 7.01], [3.758, 9.966, 8.696], [9.143, 6.536, 12.133], [2.628, 3.7, 11.13], [0.204, 5.249, 5.201], [0.657, 6.54, 7.439], [2.497, 9.632, 9.745], [5.748, 2.313, 6.489], [9.415, 0.948, 10.125], [1.058, 9.602, 20.132], [8.933, 5.629, 19.699], [7.975, 2.506, 23.794], [6.261, 2.599, 20.225], [7.698, 6.042, 18.29], [4.969, 4.268, 19.643], [2.406, 5.862, 18.196], [6.393, 7.585, 18.503], [0.243, 3.538, 15.739], [2.725, 6.01, 23.787], [0.022, 7.906, 19.629], [10.416, 2.508, 23.736], [6.496, 4.299, 18.146], [7.977, 6.004, 23.789], [2.718, 9.509, 23.791], [10.37, 7.761, 21.78], [9.121, 7.758, 23.366], [10.316, 9.663, 13.471], [6.534, 9.505, 22.266], [7.806, 2.821, 15.803], [9.122, 0.755, 23.368], [3.771, 2.474, 19.913], [7.648, 4.252, 21.977], [3.063, 0.551, 18.426], [8.99, 7.725, 18.174], [3.868, 0.757, 23.367], [5.121, 0.756, 21.782], [7.65, 0.753, 21.98], [2.359, 2.487, 18.428], [5.121, 7.755, 21.78], [3.869, 7.758, 23.364], [3.871, 4.258, 23.368], [10.183, 0.762, 19.684], [4.188, 9.015, 19.373], [1.163, 4.278, 18.175], [1.285, 6.01, 22.26], [5.334, 5.402, 12.808], [3.88, 6.177, 19.498], [6.535, 6.004, 22.265], [7.649, 7.757, 21.978], [5.121, 4.256, 21.783], [10.372, 0.757, 21.781], [8.512, 0.804, 18.053], [10.418, 6.01, 23.734], [7.613, 9.252, 18.579], [0.532, 1.401, 17.859], [9.144, 3.469, 17.917], [2.399, 7.761, 21.972], [2.4, 0.76, 21.975], [1.279, 9.422, 15.882], [6.534, 2.503, 22.267], [7.488, 2.516, 18.685], [1.282, 9.51, 22.261], [1.547, 7.768, 18.211], [4.739, 0.605, 19.643], [10.413, 9.51, 23.736], [1.285, 2.509, 22.263], [2.724, 2.509, 23.792], [8.976, 2.411, 20.124], [1.028, 6.019, 20.052], [9.139, 9.534, 19.891], [6.246, 5.921, 20.2], [5.16, 9.505, 23.734], [9.122, 4.254, 23.364], [5.166, 2.505, 23.74], [5.167, 6.009, 23.74], [7.97, 9.506, 23.799], [2.4, 4.259, 21.977], [3.679, 4.124, 18.021], [10.228, 4.114, 19.651], [10.371, 4.255, 21.778], [9.535, 1.94, 16.563], [3.585, 5.56, 13.727], [2.225, 3.077, 13.652], [9.233, 8.358, 11.262], [0.496, 4.587, 12.201], [1.08, 2.458, 20.129], [0.754, 3.004, 9.456], [1.602, 2.575, 15.156], [8.871, 0.672, 13.332], [3.001, 9.151, 17.392], [6.444, 9.883, 20.082], [0.666, 1.976, 11.809], [2.847, 2.217, 16.3], [10.203, 5.184, 15.363], [5.053, 2.6, 16.169], [3.008, 6.497, 16.245], [5.641, 0.867, 15.068], [7.752, 4.433, 15.162], [9.094, 4.664, 13.94], [5.085, 7.488, 19.842], [8.625, 5.566, 16.247]]}, "structure_after_r2SCAN": {"cell_angstrom": [10.5, 10.5, 29.0], "elements": "Si Si O O O O Si Si O Si Si Si O O Si O O O O O Si Si Si O Si Si O O Si Si O Si O O O O O Si Si O O O O O O O O O O O Si O Si O O O Si O O O Si O O O O O O O O Si Si O O O O O Hf Hf Hf O O O Hf O O O O O Hf O Hf O Hf O O O O Hf O O Hf O Hf Hf Hf O O Hf Hf O Hf O O O O O Hf O O O O O Hf Hf Hf O Hf O Hf O O O O O O Hf O O O O O Hf O Hf O O Bi O O O Al Bi Bi O O O Al Bi O O Al O Al O", "tags": "11101110100010000010101010011111000100001110011001001010010111100110010111211111121212222121212112221222111211222212111221212112221111222222112111111111111111111111", "positions_angstrom": [[1.285, 10.19, 14.441], [8.075, 1.146, 9.174], [1.8, 5.642, 9.495], [2.651, 1.291, 7.197], [1.291, 6.184, 14.609], [6.056, 1.791, 17.861], [3.465, 9.254, 12.792], [8.625, 1.405, 6.088], [5.061, 9.556, 12.673], [2.862, 2.906, 7.128], [1.826, 6.92, 8.48], [10.411, 3.842, 6.038], [7.828, 9.469, 12.395], [6.499, 3.457, 7.361], [7.624, 4.631, 7.405], [4.256, 3.054, 6.206], [7.015, 5.874, 6.581], [8.949, 10.359, 5.665], [6.748, 9.959, 17.0], [7.37, 8.236, 5.539], [0.48, 1.573, 10.23], [3.783, 0.12, 7.234], [2.044, 4.037, 9.633], [3.461, 9.398, 6.203], [6.938, 10.358, 15.5], [7.291, 8.768, 8.746], [8.755, 1.414, 7.731], [6.702, 8.978, 14.642], [9.595, 4.973, 12.332], [7.461, 4.017, 10.303], [8.562, 0.262, 15.253], [2.873, 6.565, 14.595], [2.096, 7.242, 5.334], [6.136, 8.044, 7.855], [7.091, 1.838, 5.601], [3.121, 7.944, 13.67], [9.135, 4.276, 6.95], [0.604, 6.722, 5.822], [6.324, 7.329, 6.392], [3.176, 3.6, 8.586], [1.508, 0.39, 9.821], [0.704, 1.243, 14.8], [7.328, 2.429, 9.816], [7.843, 4.937, 8.969], [9.776, 2.42, 5.456], [7.628, 7.977, 10.085], [1.602, 8.347, 9.223], [1.421, 3.504, 6.621], [3.222, 7.095, 7.657], [6.176, 4.517, 11.136], [3.409, 7.758, 6.179], [8.639, 8.682, 7.786], [6.435, 8.792, 13.077], [4.869, 7.239, 5.67], [3.019, 9.165, 11.207], [10.0, 7.893, 5.556], [8.78, 8.806, 6.138], [2.604, 10.449, 13.47], [7.026, 10.352, 8.993], [6.598, 4.768, 14.322], [1.653, 3.317, 12.229], [6.284, 7.246, 12.673], [8.729, 4.013, 11.344], [5.224, 0.85, 7.01], [3.758, 9.966, 8.696], [9.243, 6.504, 12.036], [2.707, 3.651, 11.044], [0.204, 5.249, 5.201], [0.657, 6.54, 7.439], [2.526, 9.619, 9.751], [5.748, 2.313, 6.489], [9.454, 0.929, 10.107], [1.494, 9.729, 19.969], [9.478, 5.85, 19.559], [8.476, 2.65, 23.654], [6.724, 2.742, 20.086], [8.117, 6.215, 18.242], [5.43, 4.396, 19.519], [2.832, 5.983, 18.129], [6.817, 7.758, 18.388], [0.598, 3.603, 15.607], [3.226, 6.154, 23.648], [0.43, 8.019, 19.497], [10.917, 2.652, 23.597], [6.949, 4.456, 18.013], [8.478, 6.148, 23.649], [3.219, 9.653, 23.652], [10.871, 7.905, 21.64], [9.622, 7.902, 23.227], [10.554, 9.705, 13.4], [7.035, 9.649, 22.127], [8.141, 2.868, 15.808], [9.623, 0.899, 23.229], [4.225, 2.616, 19.807], [8.148, 4.396, 21.837], [3.495, 0.684, 18.331], [9.398, 7.896, 18.013], [4.369, 0.901, 23.227], [5.621, 0.9, 21.642], [8.15, 0.897, 21.841], [2.796, 2.615, 18.333], [5.622, 7.899, 21.64], [4.369, 7.902, 23.224], [4.372, 4.402, 23.229], [10.611, 0.869, 19.585], [4.608, 9.144, 19.261], [1.598, 4.404, 18.032], [1.786, 6.154, 22.121], [5.59, 5.441, 12.856], [4.372, 6.304, 19.368], [7.036, 6.148, 22.126], [8.149, 7.901, 21.839], [5.621, 4.4, 21.644], [10.873, 0.901, 21.641], [8.914, 0.907, 17.947], [10.918, 6.154, 23.594], [8.042, 9.422, 18.439], [0.953, 1.502, 17.737], [9.602, 3.586, 17.801], [2.899, 7.905, 21.833], [2.9, 0.904, 21.836], [1.602, 9.45, 15.778], [7.034, 2.647, 22.127], [7.916, 2.66, 18.537], [1.783, 9.654, 22.122], [1.969, 7.882, 18.106], [5.188, 0.754, 19.534], [10.913, 9.654, 23.596], [1.786, 2.653, 22.124], [3.224, 2.653, 23.653], [9.42, 2.55, 19.989], [1.537, 6.139, 19.92], [9.559, 9.648, 19.788], [6.76, 6.056, 20.044], [5.66, 9.649, 23.594], [9.622, 4.398, 23.224], [5.666, 2.649, 23.601], [5.668, 6.153, 23.6], [8.471, 9.65, 23.66], [2.9, 4.403, 21.837], [4.122, 4.24, 17.903], [10.678, 4.244, 19.53], [10.872, 4.399, 21.639], [9.947, 2.017, 16.498], [3.822, 5.556, 13.682], [2.468, 3.053, 13.532], [9.335, 8.352, 11.225], [0.646, 4.586, 12.125], [1.53, 2.595, 19.989], [0.759, 2.984, 9.42], [1.939, 2.603, 15.083], [9.105, 0.71, 13.314], [3.414, 9.282, 17.338], [6.889, 10.037, 19.944], [0.732, 1.983, 11.791], [3.223, 2.321, 16.189], [10.525, 5.243, 15.299], [5.407, 2.746, 16.068], [3.354, 6.586, 16.145], [5.956, 0.998, 14.93], [8.061, 4.493, 15.201], [9.343, 4.682, 13.912], [5.536, 7.639, 19.727], [8.985, 5.663, 16.184]]}, "run_times": ["melt and quench of 2 cells with the learned potential PET-MAD, 64 runs (164 atoms): 3,528 to 5,524 s each on 4 vCPUs (AMD EPYC).", "r²SCAN relaxation, 128 runs (164 atoms): 132 to 892 s each on 16 vCPUs (AMD EPYC, Intel Xeon).", "HSE06 single point, 4 runs (164 atoms): 434 to 742 s each on 16 vCPUs (AMD EPYC, Intel Xeon)."]}